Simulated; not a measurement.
{"formula": "C8H16Ba2O14", "space_group": "P-1", "property": "lattice thermal conductivity", "of": {"temperature_K": 300}, "method": {"name": "the phonons' Boltzmann equation with three-phonon, four-phonon and isotope scattering, and wave-like tunnelling between branches, on forces from r²SCAN+rVV10", "program": "The DFT code, phono3py 4.13 and FourPhonon 1.3, with our own scripts for the force constants", "known_error": "In our tests near 300 K, some in PBEsol, crystals that were too anharmonic for this method or had imaginary modes came out at 0.3 to 4 times the measured value."}, "notes": ["An element's sites are numbered in the order in which the structure lists them.", "Wavevectors q are in the reciprocal axes of the conventional cell.", "The remaining notes are on the crystal's structure and ground state.", "The gap in r²SCAN+rVV10 is typically 20 to 30% too narrow, by our tests."], "caution": "Some of these results are doubtful; see the notes after them.", "values": {"conductivity_W_per_m_K": null}, "structure": {"cell": {"a": 6.256, "b": 7.873, "c": 8.888, "alpha": 104.29, "beta": 103.46, "gamma": 106.18}, "sites": [["Ba", "2i", 0.1492, 0.2654, 0.4223], ["H", "2i", 0.1867, 0.7239, 0.9758], ["H", "2i", 0.1842, 0.145, 0.8334], ["H", "2i", 0.2215, 0.3791, 0.0557], ["H", "2i", 0.2353, 0.0638, 0.9746], ["H", "2i", 0.2734, 0.8965, 0.4221], ["H", "2i", 0.3704, 0.0398, 0.6004], ["H", "2i", 0.3884, 0.0173, 0.2026], ["H", "2i", 0.4497, 0.7764, 0.7615], ["C", "2i", 0.1107, 0.5715, 0.9376], ["C", "2i", 0.1605, 0.4967, 0.081], ["C", "2i", 0.1678, 0.4879, 0.7864], ["C", "2i", 0.3185, 0.6394, 0.2459], ["O", "2i", 0.1648, 0.027, 0.856], ["O", "2i", 0.1736, 0.5782, 0.6853], ["O", "2i", 0.1979, 0.334, 0.7606], ["O", "2i", 0.2232, 0.9589, 0.51], ["O", "2i", 0.3718, 0.8117, 0.2611], ["O", "2i", 0.3857, 0.1403, 0.2016], ["O", "2i", 0.3797, 0.5809, 0.3624]], "relaxed_in": "r²SCAN+rVV10", "starting_structure": "a measured one from the Crystallography Open Database"}, "ground_state": {"method": "r²SCAN+rVV10", "program": "dft", "energy_above_hull_meV_per_atom": 88, "magnetic_order": "none"}, "notes_on_the_results": {"notes": ["The conductivity isn't settled, since the calculation gives its phonons a mean width of 23.3% of their frequencies, counting none as over 100%, which is too wide for the method, whose limit is 8%. That width may be the method's error, since the crystal has stiff bonds, with phonons up to 3596 cm⁻¹, and where such bonds swing, as in a molecular ion, this method can overstate four-phonon scattering. Without four-phonon scattering, whose calculated rates are unsure once they are so high, the mean width would be 4.1%. The fitted force constants give no imaginary phonon.", "The mesh of phonons is too coarse for it. The solution itself came to 1.37 W/(m K), as a mean over directions. That and the figures below may be far off, and count as no values. In our tests, crystals that were too anharmonic mostly came out at 0.4 to 0.9 times their measured conductivities, but CuI at 4 times. The force constants were fitted to the forces in 142 randomly displaced supercells, with Born charges found by perturbation theory with r²SCAN.", "By direction, the solution came to 0.93 W/(m K) along a, 1.69 along b and 1.40 along c, and its principal values are 0.92, 1.44 and 1.75. The lowest lies 8° from a.", "The heat capacity is 2.05 MJ/(m³ K). In displacements as large as classical thermal motion's, the cubic forces are 15% of the harmonic ones. The strongest bonds set that figure, which says little of a loosely held atom. Over all the modes, most of which carry little heat, the phonons' widths are on average 23.3% of their frequencies, and would be 4.1% without four-phonon scattering. Four-phonon collisions make 43% of the scattering of those that carry the heat.", "Half of the heat is carried by phonons below 37 cm⁻¹, and nine tenths below 108, in a spectrum that reaches 3596 and whose widest gap runs from 1695 to 3083. Half is carried by free paths of over 13 nm, in modes that hold 0.34% of the heat capacity. Half is carried by phonons that are faster than 2.4 km/s, and half by those that live longer than 4.1 ps. These medians follow whichever modes still carry the heat, so more scattering can raise them.", "By frequency, in steps of 25 cm⁻¹ from zero, the shares of the heat are 26, 50, 10, 3, 2, 1, 1, 1 and 2%, with 4% above 225. By branch, counted from the lowest at each wavevector, the first 6 carry 23, 38, 23, 1, 1 and 1%, and the other 114 together 13%.", "These are the 8 modes with the largest shares of the heat on this mesh of 125 wavevectors, each with its number of equivalent wavevectors, its frequency, speed and lifetime, and their joint share: branch 3 at q = (0, 0, 1/5), ×2, 47 cm⁻¹, 5.2 km/s, 4.4 ps, 7.8%; branch 2 at q = (0, 1/5, −1/5), ×2, 25 cm⁻¹, 2.8 km/s, 11 ps, 6.9%; branch 3 at q = (0, 1/5, −1/5), ×2, 50 cm⁻¹, 4.1 km/s, 4.0 ps, 5.2%; branch 2 at q = (0, 1/5, 0), ×2, 28 cm⁻¹, 2.9 km/s, 7.8 ps, 5.0%; branch 1 at q = (0, 1/5, −1/5), ×2, 22 cm⁻¹, 2.4 km/s, 11 ps, 4.8%; branch 2 at q = (0, 0, 1/5), ×2, 20 cm⁻¹, 2.4 km/s, 12 ps, 4.4%; branch 2 at q = (1/5, 0, 0), ×2, 29 cm⁻¹, 2.2 km/s, 7.7 ps, 3.5%; branch 2 at q = (−1/5, 1/5, 1/5), ×2, 35 cm⁻¹, 2.8 km/s, 5.6 ps, 3.2%. The modes nearest Γ also stand for the longer waves that the mesh misses, so their shares, and those of the lowest frequencies, depend on the mesh. The four-phonon rates are sampled at random, so the lifetime and share of a mode that is scattered mostly that way can be far off.", "It would be 35% higher without four-phonon scattering, the same with one isotope of each element, and the same by relaxation times. Tunnelling between modes gives 72% of it, or 0.99 W/(m K), which is left out of the shares of the heat above. Our own correction for the longest sound waves, which phono3py's mesh samples poorly, gives 7% of the conductivity. In grains of 100 nm, whose walls scatter every phonon, it is 1.32 W/(m K), or 96% as much. That includes 0.99 W/(m K) of tunnelling, which was calculated again with the walls' scattering added to the modes' widths. Of the heat in those grains, tunnelling aside, half is carried below 41 cm⁻¹ and nine tenths below 128, and the lowest three branches carry 81%. With tunnelling, the conductivity within such a grain is 0.90 W/(m K) along a, 1.65 along b and 1.31 along c. Tunnelling isn't calculated again for the mean values without four-phonon scattering and with one isotope of each element, but is held at 0.99 W/(m K).", "By the fitted force constants, the lowest optical mode at Γ is 62 cm⁻¹, with 63% of its kinetic energy on O (45% on O1) and 24% on Ba; and the lowest mode of the waves that double the cell, at q = (0, 0, 1/2), is 28 cm⁻¹, with 52% of its kinetic energy on Ba and 39% on O (11% on O1). Under 40 cm⁻¹ the fit can be off by tens of cm⁻¹, and can hide a weak instability. A mode can be low because its atoms are heavy, so these shares needn't show which atom is held most loosely.", "At 300 K its phonons are strongly damped. Heat then also shifts their frequencies, which is left out, and can change the value by a third or more. The widths and the four-phonon share may be too high, and the conductivity too low, since the crystal has stiff bonds, with phonons up to 3596 cm⁻¹, and where such bonds swing, as in a molecular ion, this method can overstate four-phonon scattering. Hydrogen's zero-point motion is large, and its effect on the force constants is left out. In our test, r²SCAN gave LiH 1.5 times its measured conductivity, and NaH 3 times a pressed pellet's.", "A separate calculation of its harmonic spectrum, by frozen waves, found no imaginary mode at its own wavevectors."]}, "run_times": {"this_property": ["Drawing of randomly displaced supercells: 13 s on 4 vCPUs (AMD EPYC).", "r²SCAN+rVV10 single point, 146 runs: from 5 s (160 atoms, 2 k-points) to 42 s (200 atoms, 4 k-points) on 16 vCPUs, summing to 40 min.", "r²SCAN DFPT permittivity and Born charges with their ground state (40 atoms, 36 k-points, further k-points of its own for the field's response): 32 s on 16 vCPUs (Intel Xeon).", "phono3py and FourPhonon, phonon Boltzmann transport with three-phonon scattering and randomly sampled four-phonon processes, after a fit of force constants to given forces (40 atoms, 125 three-phonon q-points): 56 min on 16 vCPUs (Intel Xeon).", "Together these used 26 vCPU-hours."]}}